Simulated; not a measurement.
{"material": "CaPtSn", "space_group": "Pnma (62)", "method": "Plane-wave PAW DFT in our DFT code, on a perfect, fully ordered crystal, which may really be disordered, or stable only at another pressure or temperature. The main method, r²SCAN, relaxed it at 0 K within its space group, and searched its primitive cell for a lower electronic or magnetic state. Its Fermi surface is in r²SCAN, PBEsol, LAK (the meta-GGA of Lebeda, Aschebrock and Kümmel), HSE06 and r²SCAN with spin–orbit coupling, all from that structure and any moments, with no further search. Spin–orbit coupling is left out unless it's named. The interpolated bands were cut into sheets at a row of energies, for a thermal mean at 295 K, and Chambers's formula was summed over the electrons' semiclassical orbits on them, without magnetic breakdown. Except in any section on phonons, the scattering isn't calculated. Every state is assumed to have either the same mean free path λ or the same relaxation time, whose size then cancels from the weak-field Hall coefficient. In r²SCAN, PBEsol, LAK and r²SCAN with spin–orbit coupling the sheets are the program's coarser ones, since the run with the usual ones failed. The Hall tensors for assumed scattering in r²SCAN, PBEsol, LAK and r²SCAN with spin–orbit coupling, at 295 K, and any bands' parts of them, come instead from further runs, in which our own code summed the weak-field limit of Chambers's formula over the sheets' triangles, with no orbits. Those sheets were cut at the usual accuracy, though in r²SCAN, PBEsol, LAK and r²SCAN with spin–orbit coupling without the program's optional refinement.", "definitions": "The Hall tensor R is that of E = (R B) × J, and is negative for electrons. Its mean is a third of its trace. The Hall density is 1/|eR|, from that mean, and counts the carriers only for a single round pocket. ρλ is the resistivity times an equal path, and its mean is that of the mean conductivity. The Hall mobility is the size of the mean R over the mean resistivity, so in an anisotropic metal it mixes directions. It's left out where the anisotropy is extreme, or puts it above the mobility for every choice of axes. The ballistic conductance is per area of the named plane. x lies along a, y in the plane of a and b, and z at right angles to both.", "tests": "Our tests, as shares of a Hall tensor's largest component (or of 0.5e-10 m³/C, if that is more), for assumed scattering: in the main method, finer meshes and sheets moved about 4,000 metals' tensors at 0 K by a median 0.3%, about one in 100 by over 10%, and the worst by 56%. Our own sum over the triangles stands in for the orbits where the usual sheets failed, where ρλ differs over tenfold between directions, or where the tensors at 0 and 295 K lie very far apart. In PBEsol, VASP with BoltzTraP2 repeated 131 cells of up to 8 atoms within a median 2.5% for equal paths and 5% for equal times, though a tenth were over about 20% off, and the worst 73%. The finer settings moved the mean transverse magnetoresistance at 100 T nm by a median 0.3% of itself and up to 20%, where it's over 0.001%. HSE06's k-mesh is twice as coarse as the others', and neither it nor the phonons' meshes were tested.", "lab_check": "Our Hall coefficients missed their lab check, which was fixed beforehand for equal paths. In 15 nonmagnetic compounds at room temperature, two of them silicides and none an aluminide, the main method's differed from the measured ones by a median 59%, with one sign wrong, and 5 of 14 elements' signs were wrong too. For equal times the compounds' differed by 57%, with no sign wrong. With the phonons' own scattering they differed by 39%, with no sign wrong, in the 14 that gave a value. Most of the measurements are of films or were read off figures, and three doubtful ones were left out. Other studies of three of our worst misses, which we looked for only afterwards, differ from those used by up to tenfold and lie nearer to ours, so these figures may overstate our errors up to twofold.", "series": ["Crystals in Pnma with 4 Pt, 4 Sn and 4 X in the primitive cell: Hall coefficients", "Crystals in Pnma with 4 Ca, 4 Sn and 4 X in the primitive cell: Hall coefficients", "Crystals in Pnma with 4 Ca, 4 Pt and 4 X in the primitive cell: Hall coefficients"], "doubts": ["Some of these results are doubtful; see the notes after them."], "with_the_phonons'_scattering": "Its phonons weren't calculated, so its stability is unchecked too.", "Hall_coefficient_at_295_K_for_assumed_scattering_1e-10_m3_C": {"r²SCAN": {"equal_mean_free_paths": {"field along a": 2.46, "field along b": -2.38, "field along c": -4.04, "mean": -1.32}, "equal_relaxation_times": {"field along a": 4.53, "field along b": -2.84, "field along c": -0.368, "mean": 0.441}}, "PBEsol": {"equal_mean_free_paths": {"field along a": 1.98, "field along b": -2.59, "field along c": -3.83, "mean": -1.48}, "equal_relaxation_times": {"field along a": 4.61, "field along b": -3.16, "field along c": -0.54, "mean": 0.301}}, "LAK": {"equal_mean_free_paths": {"field along a": 2.49, "field along b": -2.65, "field along c": -4.18, "mean": -1.45}, "equal_relaxation_times": {"field along a": 4.42, "field along b": -2.82, "field along c": -0.272, "mean": 0.441}}, "HSE06": {"equal_mean_free_paths": {"field along a": 2.61, "field along b": -4.05, "field along c": -4.61, "mean": -2.01}, "equal_relaxation_times": {"field along a": 3.77, "field along b": -3.14, "field along c": -0.996, "mean": -0.121}}, "r²SCAN with spin–orbit coupling": {"equal_mean_free_paths": {"field along a": 3.25, "field along b": -1.52, "field along c": -4.41, "mean": -0.895}, "equal_relaxation_times": {"field along a": 4.81, "field along b": -4.01, "field along c": -1.29, "mean": -0.165}}}, "its_mean_for_equal_paths": {"sign": "All 5 methods with a value have it negative, though they share that assumption.", "range_across_methods_1e-10_m3_C": 1.11, "as_percent_of_their_mean_size": 78.0, "equal_times_give_the_opposite_sign_in": ["r²SCAN", "PBEsol", "LAK"]}, "from_that_mean": {"HSE06": {"sign": "as of electrons", "Hall_density_1e22_per_cm3": 3.1, "Hall_density_per_atom": 0.694, "Hall_mobility_for_each_nm_of_path_cm2_V_s": 0.97}, "r²SCAN with spin–orbit coupling": {"sign": "as of electrons", "Hall_density_1e22_per_cm3": 6.98, "Hall_density_per_atom": 1.56, "Hall_mobility_for_each_nm_of_path_cm2_V_s": 0.422}}, "by_band_in_r²SCAN_for_equal_paths": {"about": "The bands near the Fermi level, upwards in energy, but for those with next to no part. Two that a screw axis sticks together on a face of the zone count as one.", "bands": [{"percent_of_the_conductivity": 1.2, "part_of_the_mean_Hall_coefficient_1e-10_m3_C": 0.655}, {"percent_of_the_conductivity": 48.1, "part_of_the_mean_Hall_coefficient_1e-10_m3_C": 2.71}, {"percent_of_the_conductivity": 50.7, "part_of_the_mean_Hall_coefficient_1e-10_m3_C": -4.68}]}, "magnetoresistance": {"about": "The rise of the resistivity in a field, in % and to no finer than 0.001, for equal paths. It depends only on the field times the path. A mean is over fields and currents along x, y and z. These values have no lab check.", "transverse_mean": {"r²SCAN": {"100 T nm": 1.9, "1000 T nm": 39.0}, "PBEsol": {"100 T nm": 2.1, "1000 T nm": 42.0}, "LAK": {"100 T nm": 1.9, "1000 T nm": 37.0}, "HSE06": {"100 T nm": 1.7, "1000 T nm": 36.0}, "r²SCAN with spin–orbit coupling": {"100 T nm": 2.0, "1000 T nm": 38.0}}, "longitudinal_mean": {"r²SCAN": {"100 T nm": 0.96, "1000 T nm": 16.0}, "PBEsol": {"100 T nm": 1.0, "1000 T nm": 18.0}, "LAK": {"100 T nm": 0.94, "1000 T nm": 16.0}, "HSE06": {"100 T nm": 0.76, "1000 T nm": 14.0}, "r²SCAN with spin–orbit coupling": {"100 T nm": 0.67, "1000 T nm": 14.0}}, "in_r²SCAN_at_100_T_nm": {"field along x": {"current along x": 1.4, "current along y": 0.93, "current along z": 4.4}, "field along y": {"current along x": 1.8, "current along y": 0.39, "current along z": 1.7}, "field along z": {"current along x": 2.1, "current along y": 0.76, "current along z": 1.1}}}, "Fermi_surface": {"r²SCAN": {"rho_lambda_1e-16_ohm_m2": {"along a": 31.5, "along b": 16.7, "along c": 17.5, "mean": 20.1}, "mean_speed_1e5_m_s": 6.35, "ballistic_conductance_1e15_S_m2": {"(001)": 0.384, "(100)": 0.272, "(010)": 0.41, "(110)": 0.375, "(101)": 0.352, "(011)": 0.423, "(111)": 0.392}}, "PBEsol": {"rho_lambda_1e-16_ohm_m2": {"along a": 29.9, "along b": 16.7, "along c": 17.2, "mean": 19.8}, "mean_speed_1e5_m_s": 5.86, "ballistic_conductance_1e15_S_m2": {"(001)": 0.391, "(100)": 0.282, "(010)": 0.413, "(110)": 0.38, "(101)": 0.361, "(011)": 0.427, "(111)": 0.396}}, "LAK": {"rho_lambda_1e-16_ohm_m2": {"along a": 32.3, "along b": 16.5, "along c": 17.7, "mean": 20.2}, "mean_speed_1e5_m_s": 6.53, "ballistic_conductance_1e15_S_m2": {"(001)": 0.381, "(100)": 0.267, "(010)": 0.411, "(110)": 0.375, "(101)": 0.348, "(011)": 0.425, "(111)": 0.392}}, "HSE06": {"rho_lambda_1e-16_ohm_m2": {"along a": 32.8, "along b": 17.2, "along c": 17.9, "mean": 20.8}, "mean_speed_1e5_m_s": 7.61, "ballistic_conductance_1e15_S_m2": {"(001)": 0.375, "(100)": 0.261, "(010)": 0.397, "(110)": 0.363, "(101)": 0.344, "(011)": 0.412, "(111)": 0.381}}, "r²SCAN with spin–orbit coupling": {"rho_lambda_1e-16_ohm_m2": {"along a": 32.7, "along b": 16.0, "along c": 20.7, "mean": 21.2}, "mean_speed_1e5_m_s": 5.72, "ballistic_conductance_1e15_S_m2": {"(001)": 0.336, "(100)": 0.255, "(010)": 0.412, "(110)": 0.378, "(101)": 0.319, "(011)": 0.412, "(111)": 0.384}}}, "at_0_K": {"Hall_coefficient_1e-10_m3_C": {"r²SCAN": {"equal_mean_free_paths": {"field along a": 2.15, "field along b": -2.17, "field along c": -4.03, "mean": -1.35}, "equal_relaxation_times": {"field along a": 4.51, "field along b": -2.83, "field along c": -0.242, "mean": 0.478}}}, "largest_change_of_a_component_with_finer_meshes_and_sheets_in_r²SCAN": {"equal_mean_free_paths": {"1e-10_m3_C": 0.006, "percent_of_the_largest_component": 0.1}, "equal_relaxation_times": {"1e-10_m3_C": 0.003, "percent_of_the_largest_component": 0.1}}}, "copper_calculated_likewise": {"Hall_coefficient_at_295_K_1e-10_m3_C": {"with_the_phonons'_scattering": {"r²SCAN": -0.399, "PBEsol": -0.389, "RPBE": -0.477}, "equal_mean_free_paths": {"r²SCAN": -0.357, "PBEsol": -0.358, "LAK": -0.35, "HSE06": -0.375}, "equal_relaxation_times": {"r²SCAN": -0.452, "PBEsol": -0.453, "LAK": -0.444, "HSE06": -0.472}}, "transverse_magnetoresistance_at_100_T_nm_percent": {"r²SCAN": 0.027, "PBEsol": 0.027, "LAK": 0.027, "HSE06": 0.028}}, "structure_in_r²SCAN": {"conventional_cell": {"lengths_A": [7.3515, 4.6054, 7.933], "angles_deg": [90.0, 90.0, 90.0]}, "primitive_vectors_A": [[7.3515, 0.0, 0.0], [0.0, 4.6054, 0.0], [0.0, 0.0, 7.933]], "fractional_sites": [["Ca", 0.0178, 0.25, 0.1882], ["Ca", 0.4822, 0.75, 0.6882], ["Ca", 0.9822, 0.75, 0.8118], ["Ca", 0.5178, 0.25, 0.3118], ["Pt", 0.2913, 0.25, 0.8974], ["Pt", 0.2087, 0.75, 0.3974], ["Pt", 0.7087, 0.75, 0.1026], ["Pt", 0.7913, 0.25, 0.6026], ["Sn", 0.1697, 0.25, 0.5762], ["Sn", 0.3303, 0.75, 0.0762], ["Sn", 0.8303, 0.75, 0.4238], ["Sn", 0.6697, 0.25, 0.9238]]}, "notes_on_the_results": {"doubts": ["In HSE06 the program warned of a possible lower state, with a gap or unpaired spins, though true metals can get that warning too. None was searched for.", "The mean Hall coefficient's sign depends on the scattering: r²SCAN's for equal paths is the opposite of that for equal times, and so may be wrong.", "In r²SCAN its bands' parts of the mean Hall coefficient for equal paths nearly cancel, so unequal scattering could change even its sign."]}, "run_times": ["r²SCAN relaxation of the crystal, with a search for lower electronic states, in our DFT code (12 atoms): 204 s on 32 vCPUs (AMD EPYC).", "r²SCAN Fermi sheets at 295 K, with their orbits in a magnetic field, in our DFT code, in which at least one calculation stopped for want of memory: 111 s on 16 vCPUs (Intel Xeon).", "r²SCAN Fermi sheets at 295 K, with their orbits in a magnetic field, in our DFT code (12 atoms): 240 s on 16 vCPUs (Intel Xeon).", "r²SCAN Fermi sheets at 0 K, with their orbits in a magnetic field, in our DFT code, 2 runs (12 atoms): 71 to 269 s each on 16 vCPUs (AMD EPYC 9755, Intel Xeon).", "PBEsol Fermi sheets at 295 K, with their orbits in a magnetic field, in our DFT code, in which at least one calculation stopped for want of memory: 194 s on 16 vCPUs (Intel Xeon).", "PBEsol Fermi sheets at 295 K, with their orbits in a magnetic field, in our DFT code (12 atoms): 57 s on 16 vCPUs (AMD EPYC).", "LAK Fermi sheets at 295 K, with their orbits in a magnetic field, in our DFT code, in which at least one calculation stopped for want of memory: 97 s on 16 vCPUs (AMD EPYC).", "LAK Fermi sheets at 295 K, with their orbits in a magnetic field, in our DFT code (12 atoms): 143 s on 16 vCPUs (Intel Xeon).", "HSE06 Fermi sheets at 295 K, with their orbits in a magnetic field, in our DFT code (12 atoms): 316 s on 16 vCPUs (AMD EPYC).", "r²SCAN with spin–orbit coupling Fermi sheets at 295 K, with their orbits in a magnetic field, in our DFT code, in which at least one calculation stopped for want of memory: 255 s on 16 vCPUs (AMD EPYC).", "r²SCAN with spin–orbit coupling Fermi sheets at 295 K, with their orbits in a magnetic field, in our DFT code (12 atoms): 252 s on 16 vCPUs (Intel Xeon).", "r²SCAN Fermi sheets at 295 K, for the sum over their triangles, in our DFT code (12 atoms): 66 s on 16 vCPUs (AMD EPYC).", "PBEsol Fermi sheets at 295 K, for the sum over their triangles, in our DFT code (12 atoms): 35 s on 16 vCPUs (AMD EPYC).", "LAK Fermi sheets at 295 K, for the sum over their triangles, in our DFT code (12 atoms): 54 s on 16 vCPUs (AMD EPYC).", "r²SCAN with spin–orbit coupling Fermi sheets at 295 K, for the sum over their triangles, in our DFT code (12 atoms): 239 s on 16 vCPUs (Intel Xeon)."]}